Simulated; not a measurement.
{"formula": "C12H12N2O5S", "space_group": "P-1", "property": "relaxed structure and formation energy", "method": {"name": "r²SCAN+rVV10", "program": "dft", "known_error": "On molecular and organic crystals with hydrogen in our tests, none with a Hubbard U, it put 14 formation energies 0.1 eV per atom below their measured enthalpies, and made volumes 5% too small, on average. Its competing phases and elements may have used any of our builds. Put on one zero, their energies agreed within 0.13 meV per atom in nine of ten, but about one magnetic run in fifty ended in another state."}, "notes": ["The hull is built from a list of measured and predicted phases of these elements, in the same method. Most of those were relaxed by a learned potential and then loosely by DFT, which in a few left the potential's cell as it was.", "The formation energy leaves out zero-point energy, which matters with so much hydrogen, and in our tests those of compounds rich in N–H bonds lay 0.06 to 0.19 eV per atom below their measured enthalpies.", "The cohesive energy is relative to free atoms, and not to free molecules.", "An organic compound can lie far above the hull and still keep, since its bonds change only over high barriers.", "The groups are judged by their atoms' distances, and leave out bonds to metals.", "A label such as C1 counts that element's sites, in the structure's order.", "The formation energy is relative to graphite, H₂ molecules, O₂ molecules, N₂ molecules and orthorhombic S₈.", "Our list of phases has no other structure of this formula, so none was compared."], "caution": "Some of these results are doubtful; see the notes after them.", "structure": {"cell": {"a": 5.556, "b": 10.484, "c": 10.557, "alpha": 89.35, "beta": 85.98, "gamma": 75.49}, "sites": [["C", "2i", 0.0986, 0.3356, 0.1181], ["C", "2i", 0.1031, 0.4901, 0.2848], ["C", "2i", 0.1081, 0.6397, 0.4421], ["C", "2i", 0.1185, 0.1235, 0.4299], ["C", "2i", 0.1199, 0.8007, 0.6013], ["C", "2i", 0.1351, 0.2838, 0.5857], ["C", "2i", 0.1431, 0.4385, 0.7441], ["C", "2i", 0.1458, 0.5934, 0.9073], ["C", "2i", 0.2206, 0.3756, 0.2122], ["C", "2i", 0.2309, 0.685, 0.5394], ["C", "2i", 0.246, 0.1649, 0.521], ["C", "2i", 0.2664, 0.4819, 0.8403], ["H", "2i", 0.1863, 0.25, 0.06], ["H", "2i", 0.1987, 0.0314, 0.3798], ["H", "2i", 0.2118, 0.8369, 0.6756], ["H", "2i", 0.2368, 0.6298, 0.9814], ["H", "2i", 0.2903, 1.0145, 0.8432], ["H", "2i", 0.3373, 0.0353, 0.1466], ["H", "2i", 0.4065, 0.3219, 0.2337], ["H", "2i", 0.426, 0.2711, 0.7001], ["H", "2i", 0.3898, 0.8833, 0.9156], ["H", "2i", 0.4123, 0.6248, 0.5613], ["H", "2i", 0.4284, 0.109, 0.5457], ["H", "2i", 0.4499, 0.4245, 0.8613], ["O", "2i", 0.0501, 0.1585, 0.8501], ["O", "2i", 0.1651, 0.0125, 0.1386], ["O", "2i", 0.3006, 0.8269, 0.2799], ["O", "2i", 0.3753, 0.7942, 0.0531], ["O", "2i", 0.4254, 0.9331, 0.84], ["N", "2i", 0.2207, 0.5296, 0.3777], ["N", "2i", 0.2507, 0.3286, 0.6765], ["S", "2i", 0.1988, 0.8616, 0.1553]], "relaxed_in": "r²SCAN+rVV10", "before_relaxation": {"source": "a measured one from the Crystallography Open Database", "space_group": "P-1", "cell": {"a": 5.657, "b": 10.402, "c": 10.95, "alpha": 89.69, "beta": 87.2, "gamma": 76.41}, "sites": [["C", "2i", 0.0958, 0.3375, 0.1199], ["C", "2i", 0.1022, 0.4904, 0.284], ["C", "2i", 0.109, 0.6378, 0.4396], ["C", "2i", 0.1139, 0.129, 0.4318], ["C", "2i", 0.1203, 0.7955, 0.5989], ["C", "2i", 0.1279, 0.2862, 0.5884], ["C", "2i", 0.1367, 0.4386, 0.7457], ["C", "2i", 0.1425, 0.5918, 0.9061], ["C", "2i", 0.2157, 0.3763, 0.2125], ["C", "2i", 0.2286, 0.6824, 0.5371], ["C", "2i", 0.2365, 0.1688, 0.5231], ["C", "2i", 0.2585, 0.4813, 0.8412], ["H", "2i", 0.1713, 0.2636, 0.0731], ["H", "2i", 0.1839, 0.0514, 0.389], ["H", "2i", 0.1999, 0.824, 0.6621], ["H", "2i", 0.2218, 0.6214, 0.9688], ["H", "2i", 0.279, 0.998, 0.8448], ["H", "2i", 0.345, 0.031, 0.147], ["H", "2i", 0.3713, 0.3286, 0.2292], ["H", "2i", 0.379, 0.282, 0.6983], ["H", "2i", 0.38, 0.887, 0.912], ["H", "2i", 0.381, 0.634, 0.5584], ["H", "2i", 0.3896, 0.1194, 0.542], ["H", "2i", 0.4143, 0.4352, 0.8597], ["O", "2i", 0.0331, 0.154, 0.8406], ["O", "2i", 0.1923, 0.0116, 0.1464], ["O", "2i", 0.3217, 0.8239, 0.2799], ["O", "2i", 0.3725, 0.7933, 0.0614], ["O", "2i", 0.4021, 0.9277, 0.8475], ["N", "2i", 0.2194, 0.5286, 0.3761], ["N", "2i", 0.2407, 0.3296, 0.6791], ["S", "2i", 0.2141, 0.8616, 0.1618]]}}, "values": {"formation_energy_eV_per_atom": -0.362, "energy_above_hull_meV_per_atom": 194, "cohesive_energy_eV_per_atom": 4.97, "band_gap_eV": 1.86, "gap_is_direct": false, "least_direct_gap_eV": 1.92, "density_g_per_cm3": 1.66, "volume_Å3_per_atom": 9.28, "magnetic_order": "none", "covalent_groups_of_non_metals_per_formula_unit": {"C12H9N2": 1, "H2O": 1, "HSO4": 1}, "dimensions_of_bonding": 0, "is_polar": false, "nearest_neighbours_Å": {"H–O": 0.98, "H–N": 1.05, "C–H": 1.08, "C–N": 1.34, "O–S": 1.45}, "neighbours": {"C1, C4, C5, C8, C9, C10, C11 and C12": "1 H at 1.08 to 1.09 Å and 2 C at 1.37 to 1.42 Å (C–C–C 119 to 122°)", "C2, C3, C6 and C7": "1 N at 1.34 Å and 2 C at 1.40 to 1.44 Å", "H1, H2, H3, H4, H7, H10, H11 and H12": "1 C at 1.08 to 1.09 Å", "H5 and H9": "1 O at 0.98 Å, facing 1 O at 1.72 to 1.74 Å (O–H···O 171 to 180°)", "H6": "1 O at 1.05 Å, facing 1 O at 1.45 Å (O–H···O 179°)", "H8": "1 N at 1.05 Å, facing 1 O at 1.63 Å (N–H···O 173°)", "O1, O3 and O4": "1 S at 1.45 to 1.47 Å", "O2": "1 H at 1.05 Å and 1 S at 1.56 Å", "O5": "2 H at 0.98 Å (105° apart)", "N1": "2 C at 1.34 Å (119° apart)", "N2": "1 H at 1.05 Å and 2 C at 1.34 Å (C–N–C 122°)", "S": "4 O at 1.45 to 1.56 Å"}, "lowest_mixture_of_other_formulas": [{"formula": "C", "share_of_atoms": 0.359}, {"formula": "(NH4)2CO3·H2O", "space_group": "Pnma", "share_of_atoms": 0.266, "formation_energy_eV_per_atom": -0.855, "structure_is_from": "OQMD"}, {"formula": "(NH4)2SO4", "space_group": "Pna2_1", "share_of_atoms": 0.176, "formation_energy_eV_per_atom": -0.92, "structure_is_from": "the Materials Project"}, {"formula": "H2O", "space_group": "R-3", "share_of_atoms": 0.141, "formation_energy_eV_per_atom": -1.067, "structure_is_from": "the Materials Project"}, {"formula": "(NH4)2S5", "space_group": "P2_1/c", "share_of_atoms": 0.059, "formation_energy_eV_per_atom": -0.3, "structure_is_from": "the Materials Project"}], "energy_above_that_mixture_meV_per_atom": 194}, "measured": ["Measured at 120 K: a = 5.657 Å, b = 10.402 Å, c = 10.950 Å, α = 89.69°, β = 87.20° and γ = 76.41° (Acta Crystallographica E, 2013; COD 2237700). The relaxed volume is 5.1% smaller. In the measured cell, the relaxed fractional coordinates put every atom but H within 0.18 Å of its measured place, and every H within 0.27 Å. A measured place of H is often rough, above all where it was found with X-rays, which hardly see H and put it too near the atom that it is bonded to."], "notes_on_the_results": {"notes": ["DFT reaches this structure both by itself and after a learned potential has taken the relaxation's first steps. No distortion of lower symmetry was looked for, except any that an order of spins or orbitals brings, so the crystal may be unstable against one.", "Its volume ends 5% smaller than in the measured structure from which it began. The calculation leaves out thermal and zero-point expansion.", "The strongest bonds, judged by their lengths, form separate C₁₂H₉N₂, HSO₄ and H₂O groups, and the shortest contact between those is H–O at 1.45 Å. Between atoms other than H it is O–O at 2.51 Å.", "No moments survive from a start with parallel spins.", "The band gap is indirect, from the zone-boundary point k = (0.5, 0.5, 0.5) to the zone-boundary point k = (0, 0, 0.5). The least direct gap lies at the zone-boundary point k = (0.5, 0, 0.5). Here k is in the reciprocal axes of the conventional cell.", "In our tests on crystals of molecules, so narrow a gap in r²SCAN+rVV10 was typically 25 to 40% narrower than HSE06's, which may itself be too narrow."]}, "run_times": {"relaxation_and_ground_state": ["The learned potential PET-MAD, first guess at the structure, which DFT may not use (64 atoms): 27 s on 4 vCPUs (Intel Xeon).", "r²SCAN+rVV10 single point, 2 runs (64 atoms, 16 k-points, spin-polarised): 26 to 38 s each on 16 vCPUs (Intel Xeon).", "r²SCAN+rVV10 relaxation, 5 runs (64 atoms): from 11 s (16 k-points, 2 steps) to 71 s (16 k-points, 14 steps) on 16 vCPUs, summing to 2.3 min.", "r²SCAN+rVV10 single point with band energies, 3 runs (64 atoms, 16 k-points): from 13 s (bands at 66 k-points) to 28 s (bands at 76 k-points) on 16 vCPUs (AMD EPYC), summing to 55 s.", "Together these used 70 vCPU-minutes."]}}